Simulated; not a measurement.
{"film": "amorphous In–Ga–Zn oxide (In:Ga:Zn = 10:1:1)", "defect": "one added H", "method": "Plane-wave PAW DFT in VASP 6.6.1, with the potentials In_d, Ga_d_GW, Zn, O and H, at 450 eV, in a periodic amorphous cell of about 72 metal atoms, made self-consistent at the one k-point (¼, ¼, ¼). Each run begins with a rough one in PBEsol, which in a charged cell gives a BRMIX warning, as it starts from neutral atoms. Every run is a single point at a structure that r²SCAN relaxed in our DFT code, in a cell that a learned potential had quenched. A defect's structure is a minimum from a search about one site. It needn't be the lowest there, nor its charge the stable one. The cell has one defect for about 100 O, and a uniform background cancels any charge. Its O are matched to the perfect film's by the least movement, which also names any vacant site, and a distance from the defect is from the nearest of that site and its H. r²SCAN and LAK are meta-GGAs, and HSE06 is a screened hybrid. A quadrupole coupling, as NMR sees it, is C_Q = eQV_zz/h, where V_zz is the largest principal value in size of the electric field gradient at the nucleus, with the atoms at rest and no spin. η is that tensor's asymmetry, from 0 to 1, and near 1 the sign of C_Q means little. Q is 2.85783 for ²H, −25.58 for ¹⁷O, 772 for ¹¹⁵In, 107 for ⁷¹Ga and 122 for ⁶⁷Zn, in mb (Pyykkö, Mol. Phys. 116, 1328, 2018), the last good to 8%. The cores are frozen, so their polarisation is left out. The atoms described are any H, any hydroxyl's O, the nearest metal to any H on metal and, where electrons are trapped, the nearby metal or pair of metals whose spheres gain most s electrons in r²SCAN. Beside an H, those must also match the metals that hold the electrons in our DFT code. If that leaves no O or no metal, the most changed one is added, which is that within 4 Å whose 1s level the defect moves most, up or down. In, Ga and Zn count as bonded to O within 2.65, 2.35 and 2.5 Å, and to H within 2.45, 2.2 and 2.25, and H to O within 1.3.", "film's_making": "The film is modelled by 7 cubic, periodic and stoichiometric cells of 177 atoms, with no surface and no hydrogen of their own. A learned potential cooled each from a melt, at 30 K/ps from 1,900 to 700 K, at no pressure. Most compositions were cooled more slowly, but those like this one then tend to crystallise. 1 more of this film's cells was dropped for beginning to crystallise. r²SCAN relaxed the cells to zero pressure, though a cube keeps a shear stress of about 1 GPa, and aged them: it put a vacancy (neutral, and +2) or a proton at each O, or a hydride beside each metal atom, relaxed, undid that and relaxed again, and kept any form that was over 0.04 eV lower with no O–O or metal–metal bond. A wider search can still find lower ones. A sputtered or ALD film isn't made so, and its structure may differ.", "known_errors": "Against PySCF's r²SCAN with all electrons in 11 small molecules, the gradients at In, Ga and Zn were on average 10 to 12% too small with the usual potentials, and 2 to 4% with semicore ones, which free the next s and p shells. With either they were about 4% too small at O, and 3% too large at H. In four cells of amorphous InGaZnO₄, semicore potentials raised In's by 10%, Ga's by 9% and Zn's by 4%. No value here is corrected for that. In five defects' cells with the usual potentials, a cutoff of 600 eV or four k-points moved an element's in r²SCAN by under 1% on average. No larger cell was tried, and no second code has repeated a film.", "lab_check": "Against seven measured couplings of Zn, Ga and O in crystalline oxides and hydroxides, r²SCAN's median miss was 20%, which misses our bar of 15%, LAK's 20% and HSE06's 18%. r²SCAN's were 20 to 26% too small at three Ga, 43% at the one Zn, and up to 17% too large at three O. With semicore potentials, which we tried afterwards, its median miss was 18%. We found none at In or H, or in a film.", "series": "Quadrupole couplings: added H atoms in amorphous In–Ga–Zn oxide (In:Ga:Zn = 10:1:1)", "cell": {"name": "cell 3, site 114", "atoms_with_no_defect": "In60 Ga6 Zn6 O105", "side_Å": 13.24, "film's_density_g/cm³": 6.57}, "charge": "−1", "hydrogen_is": "a hydroxyl", "atoms_within_4_Å_of_the_defect_or_described_below,_by_their_numbers_in_this_cell,_xyz_in_Å": "H 177: 0.00 0.00 0.00; O 113: -0.17 0.34 0.89; O 114: -0.12 0.49 -2.27; In 6: -0.36 2.48 0.61; Ga 63: 0.02 -0.88 2.46; O 103: 1.04 -2.06 1.33; O 160: -2.27 1.47 -0.32; O 121: -1.61 -1.96 -0.99; Ga 61: -0.33 -2.78 0.15; In 45: -2.70 -0.62 0.48; O 130: 0.97 -2.47 -1.31; O 80: -1.51 -2.13 1.61; In 56: 2.60 -1.72 -0.12; In 30: -0.35 -1.52 -2.81; O 72: 1.56 0.20 3.12; In 7: 1.94 0.88 -2.87; O 173: 3.16 -0.29 -1.73; In 1: -1.68 1.81 -2.68; O 165: 2.08 2.88 0.91; O 107: -0.92 2.40 2.70; O 123: 3.61 -0.20 0.93; O 152: 1.53 2.82 -2.14; O 168: -1.24 -0.01 3.69; Zn 66: -0.67 4.46 -1.00", "about_this_form": ["In r²SCAN this form's highest filled level lies over the conduction edge or within 0.3 eV of it, so in a larger cell the band may take its electrons.", "Its H is bonded as at charge +1, and metals nearby trap the two further electrons. Except in Ga-rich films with no In, such forms nearly always lie over their site's form at +1 in HSE06, even with the Fermi level at the conduction edge.", "The film doesn't go back once this defect is undone, so its changes include a lasting rearrangement."], "nuclei": [{"nucleus": "²H of atom 177", "is": "a hydroxyl's H", "neighbours_(and_how_many_O_each_metal_has)": "nearest O at 0.970 and 2.33 Å; its O has Ga at 2.00 Å (6 O), In at 2.17 Å (4 O)", "C_Q_MHz": {"r²SCAN": 0.288, "LAK": 0.288, "HSE06": 0.289}, "η": {"r²SCAN": 0.06, "LAK": 0.06, "HSE06": 0.06}}, {"nucleus": "¹⁷O of atom 113", "is": "a hydroxyl's O", "neighbours_(and_how_many_O_each_metal_has)": "Ga at 2.00 Å (6 O), In at 2.17 Å (4 O); H at 0.970 Å", "from_the_defect_Å": 0.97, "in_the_perfect_film": "Ga at 1.92 Å (6 O), In at 2.05 Å (4 O), In at 2.23 Å (6 O)", "moved_from_there_Å": 0.48, "in_the_perfect_film_in_r²SCAN": {"C_Q_MHz": 5.1, "η": 0.54}, "C_Q_MHz": {"r²SCAN": -7.09, "LAK": -7.35, "HSE06": -7.07}, "η": {"r²SCAN": 0.87, "LAK": 0.79, "HSE06": 0.9}}, {"nucleus": "¹¹⁵In of atom 6", "is": "a metal with a share of the trapped electrons", "neighbours": "O at 2.16, 2.17, 2.35 and 2.48 Å; nearest metal Zn at 2.57 Å", "from_the_defect_Å": 2.58, "in_the_perfect_film": "O at 2.05, 2.06, 2.13 and 2.15 Å; nearest metal Ga at 3.39 Å", "moved_from_there_Å": 0.53, "s_electrons_gained_in_r²SCAN": 0.17, "in_the_perfect_film_in_r²SCAN": {"C_Q_MHz": 192, "η": 0.14}, "C_Q_MHz": {"r²SCAN": -381, "LAK": -392, "HSE06": -406}, "η": {"r²SCAN": 0.31, "LAK": 0.29, "HSE06": 0.3}}, {"nucleus": "⁶⁷Zn of atom 66", "is": "a metal with a share of the trapped electrons", "neighbours": "O at 1.91 and 1.93 Å; nearest metal In at 2.57 Å", "from_the_defect_Å": 4.62, "in_the_perfect_film": "O at 2.02, 2.03, 2.07, 2.13 and 2.25 Å; nearest metal In at 2.98 Å", "moved_from_there_Å": 1.01, "s_electrons_gained_in_r²SCAN": 0.14, "in_the_perfect_film_in_r²SCAN": {"C_Q_MHz": 13.1, "η": 0.27}, "C_Q_MHz": {"r²SCAN": 43.9, "LAK": 45.3, "HSE06": 45.1}, "η": {"r²SCAN": 0.37, "LAK": 0.32, "HSE06": 0.34}}], "other_atoms_within_4_Å": {"columns": "the atom (and its neighbours), its distance from the defect in Å, C_Q in MHz in the perfect film in r²SCAN, the same here in r²SCAN, LAK and HSE06, and η here in r²SCAN", "rows": ["O 114 (In3) 2.32 4.52 -3.94 -3.73 -4.11 0.97", "Ga 63 (6 O) 2.61 18.8 -10.8 -10.9 -11.0 0.91", "O 103 (In2Ga2) 2.66 1.43 -1.52 -1.41 -1.62 0.48", "O 160 (In4, was In3Zn) 2.72 -2.39 2.98 2.89 3.19 0.65", "O 121 (In3Ga) 2.72 -2.73 -2.49 -2.35 -2.59 0.68", "Ga 61 (5 O) 2.81 14.8 14.8 14.8 15.3 0.89", "In 45 (6 O) 2.82 187 188 186 195 0.41", "O 130 (In3Ga) 2.96 -1.49 -1.56 -1.47 1.66 0.90", "O 80 (In2Ga2) 3.06 1.77 -2.18 -2.11 -2.22 0.42", "In 56 (6 O) 3.12 147 132 132 139 0.64", "In 30 (6 O) 3.22 -233 -236 -234 -250 0.54", "O 72 (In3Ga) 3.49 1.79 1.88 1.82 1.90 0.42", "In 7 (5 O) 3.58 238 227 223 239 0.75", "O 173 (In4, was In3) 3.62 -3.31 -3.37 -3.10 -3.59 0.71", "In 1 (5 O) 3.64 231 -327 -325 -345 0.61", "O 165 (In4) 3.66 -2.77 2.23 2.18 2.41 0.25", "O 107 (In3Ga) 3.72 3.53 2.22 2.13 2.23 0.22", "O 123 (In4) 3.74 -1.80 -1.61 1.49 1.69 1.00", "O 152 (In3) 3.86 3.44 4.33 4.09 4.60 0.44", "O 168 (In2Ga2, was InGa2) 3.89 4.02 3.15 2.93 3.30 0.57"]}, "run_times": ["r²SCAN ground state, with core levels and field gradients, in VASP, 2 runs (177 to 178 atoms): 698 to 706 s each on 16 vCPUs (AMD EPYC).", "LAK ground state, with core levels and field gradients, in VASP (178 atoms): 821 s on 16 vCPUs (AMD EPYC).", "HSE06 ground state, with core levels and field gradients, in VASP (178 atoms): 2,421 s on 16 vCPUs (AMD EPYC)."]}